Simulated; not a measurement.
{"formula": "RbNaTeO4", "space_group": "P6_3", "property": "effective masses", "method": {"name": "r²SCAN without spin–orbit coupling or phonons, as the bare bands' conductivity masses, averaged over each edge's carriers at 300 K", "program": "The DFT code and BoltzTraP2 26.3.1", "known_error": "We have no test on bands as narrow as its holes', whose masses depend strongly on the functional, and whose real carriers often hop as small polarons, while in our tests the electrons' masses of 12 semiconductors were 8% off HSE06's."}, "notes": ["A carrier's mass is the harmonic mean over directions.", "The distance to the next band is the least at one k-point, among the states within 0.1 eV of the edge.", "Coordinates of k are in the reciprocal axes of the conventional cell.", "The remaining notes are on the crystal's structure and ground state.", "The gap in r²SCAN is typically 20 to 30% too narrow, by our tests."], "values": {"electron_mass_mₑ": 0.64, "electron_masses_by_direction_mₑ": {"in the ab plane": 0.62, "along c": 0.69}, "electron_density_of_states_mass_mₑ": 0.62, "effective_density_of_conduction_states_at_300_K_per_cm3": 1.2e+19, "conduction_bottom_at": "Γ", "distance_to_the_next_conduction_band_eV": 0.76, "hole_mass_mₑ": 11, "hole_masses_by_direction_mₑ": {"in the ab plane": 28, "along c": 4.9}, "hole_density_of_states_mass_mₑ": 18, "effective_density_of_valence_states_at_300_K_per_cm3": 1.9e+21, "valence_top_at": "near k = (0, 0, 0.43)", "distance_to_the_next_valence_band_eV": 0.0}, "structure": {"cell": {"a": 5.887, "c": 9.892}, "sites": [["Rb", "2a", 0, 0, 0], ["Na", "2b", "1/3", "2/3", 0.1866], ["Te", "2b", "1/3", "2/3", 0.7837], ["O", "2b", "1/3", "2/3", 0.9669], ["O", "6c", 0.0569, 0.3576, 0.7267]], "relaxed_in": "r²SCAN", "starting_structure": "a calculated one from the Open Quantum Materials Database"}, "ground_state": {"method": "r²SCAN", "program": "dft", "energy_above_hull_meV_per_atom": 74, "magnetic_order": "none"}, "run_times": {"this_property": ["r²SCAN single point with band energies, 2 runs (14 atoms, 48 k-points): 16 s (bands at 1 k-point) and 25 s (bands at 27 k-points) on 4 vCPUs (Intel Xeon).", "r²SCAN single point with band energies, 4 runs (14 atoms, 48 k-points): from 19 s (bands at 125 k-points) to 44 s (bands at 115 k-points) on 16 vCPUs (Intel Xeon), summing to 2.1 min.", "BoltzTraP2, band interpolation and Boltzmann transport (14 atoms, 8 bands, 239 irreducible k-points): 7 s on 4 vCPUs (AMD EPYC).", "Together these used 38 vCPU-minutes."]}}